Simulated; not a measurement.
{"formula": "La3SbS6", "space_group": "Cmc2_1", "property": "point defect", "of": {"defect": "Te on Sb's site"}, "method": {"name": "HSE06 supercell at one k-point, with the atoms held where r²SCAN+rVV10 left them after a search in PBEsol, and corrected for its size", "program": "VASP 6.6.1, with our DFT code for the band gap and the permittivities, and pydefect 0.10.1 for the correction", "known_error": "Twenty donors' levels were 0.13 eV from measured ones on average, but the eight deeper than 0.1 eV were 0.3 off and the worst 1.2; it binds localised holes less deeply than our study in r²SCAN, by up to 2 eV in the widest gaps."}, "notes": ["Charges from +1 to −1 were calculated, in a supercell of 60 atoms whose images lie 11.3 Å apart. There, at one mean-value k-point, away from Γ, VASP relaxed twelve defect structures with PBEsol, and then, with r²SCAN+rVV10, the best at each charge that the defect held. A relaxation stops, often at its first step in the second functional, once it is predicted to gain under 4 meV more in the first or 8 meV in the second, and that gain is counted. One that runs out of steps may have up to 50 meV left. The size correction (after Kumagai and Oba) uses a static permittivity of 14 to 35 by axis.", "Only the nearest neighbours are listed, so longer bonds may be left out.", "The remaining notes are on the crystal's structure and ground state.", "The gap in r²SCAN+rVV10 is typically 20 to 30% too narrow, by our tests."], "caution": "Some of these results are doubtful; see the notes after them.", "values": {"host_band_gap_eV": 1.99, "stable_charges": null, "transition_levels": [{"charges": "+1/-1", "above_valence_band_eV": null, "below_conduction_band_eV": null}]}, "structure": {"cell": {"a": 11.065, "b": 13.846, "c": 7.078}, "sites": [["La", "4a", 0, 0.0998, 0], ["La", "8b", 0.186, 0.3979, 0.0814], ["Sb", "4a", 0, 0.326, 0.6091], ["S", "4a", 0, 0.2699, 0.2306], ["S", "4a", 0, 0.4849, 0.8358], ["S", "8b", 0.162, 0.2412, 0.7846], ["S", "8b", 0.1638, 0.024, 0.2892]], "relaxed_in": "r²SCAN+rVV10", "starting_structure": "a calculated one from the Alexandria database"}, "ground_state": {"method": "r²SCAN+rVV10", "program": "our DFT code", "energy_above_hull_meV_per_atom": 49, "magnetic_order": "none"}, "notes_on_the_results": {"notes": ["VASP then ran HSE06 on four of the defect's structures and on the perfect cell, with the atoms held. Those are the states that were stable in r²SCAN or might become so, and the hybrid hasn't tested any other charge. The valence-band top is the perfect cell's highest level, moved by r²SCAN's step from its k-point to the true top, and the gap of 2.0 eV is HSE06's by our DFT code. These values leave out spin–orbit coupling, which narrows the ground state's gap by 0.02 eV.", "As the Fermi level rises through the gap, the defect's charge seems to go from +1 to −1. (+1/−1) isn't settled: at a charge of 0, the study in r²SCAN, with self-interaction taken out, traps its hole, and the hybrid binds it less than that study does, and by under 0.6 eV if at all, on a structure from that study. Whatever that state's energy, the charges +1 and −1 cross 0.55 eV above the valence-band top and 1.44 eV below the conduction-band bottom, so the acceptor level is at least that deep. The charge of +1 may not be stable at all, since the state at a charge of 0 may lie lower.", "Counting from the valence-band top, the study from r²SCAN+rVV10's energies, in the same gap, has (+1/0) unsettled at 0.18 eV; (0/−1) at 0.69 eV. That study's energy at a charge of 0 isn't plain r²SCAN's, whose self-interaction tends to spread a carrier. The trapped hole's energy is taken from its orbital, as calculated in the same structure without that carrier.", "At a charge of +1, it has 4 S at 2.39 to 2.73 Å, where Sb had 4 S at 2.48 to 2.79 Å. At a charge of −1, it has 4 S at 2.58 to 3.00 Å, where Sb had 4 S at 2.48 to 2.79 Å (of which 1 S is now 3.99 Å away), and lies 1.0 Å off the site.", "With self-interaction taken out, the study in r²SCAN traps a hole 0.69 eV from the valence-band top, at a charge of 0. Methods can differ by half an eV or more on such a carrier, even on one structure.", "At a charge of −1 at least one starting structure didn't settle, or rearranged the whole cell, and is left out. Much of the conduction-band bottom lies on La, whose 4f levels r²SCAN+rVV10 misplaces, so the defect's levels are less sure than usual.", "These further numbers aren't settled. A state at a charge of 0 isn't counted, since a carrier is bound less than in r²SCAN with its self-interaction taken out. If it is counted, then by HSE06's own states, at +1, 0 and −1, the metastable (0/−1) lies 0.34 eV above the valence-band top."]}, "run_times": {"this_property": ["Our DFT code, r²SCAN single point (20 atoms, 16 k-points): 22 s on 4 vCPUs (AMD EPYC).", "Our DFT code, r²SCAN single point (20 atoms, 90 k-points): 33 s on 16 vCPUs (Intel Xeon).", "Our DFT code, r²SCAN single point with band energies, 2 runs (20 atoms, 16 k-points): 20 s (bands at 40 k-points) and 33 s (bands at 48 k-points) on 16 vCPUs (AMD EPYC).", "Our DFT code, HSE06 single point with band energies (20 atoms, 16 k-points, bands at 4 k-points): 3.6 min on 16 vCPUs (AMD EPYC).", "Our DFT code, r²SCAN single point with band energies (20 atoms, 36 k-points, bands at 4 k-points): 49 s on 4 vCPUs (Intel Xeon).", "Our DFT code, r²SCAN DFPT Γ-point phonons, permittivity and Born charges with their ground state (20 atoms, 32 k-points, further k-points of its own for the field's response): 68 s on 16 vCPUs (AMD EPYC).", "pydefect, finite-size charge corrections, 18 runs: 2 to 3 s each on 4 vCPUs (AMD EPYC), summing to 41 s.", "Its runs, timed or not, include those on the perfect crystal, and the semilocal search for the defect's structures."]}}